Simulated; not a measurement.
{"formula": "Pd3Si", "space_group": "Pnma", "property": "relaxed structure and ground state", "method": {"name": "PBEsol", "program": "dft", "in_general": "The crystal is relaxed with density functional theory in a plane-wave PAW code, using PBEsol, a GGA functional, with spin. DFT starts from a learned potential's guess (PET-MAD or PET-OMat) where that lies near the starting structure, and from the starting structure too where the guess goes far. A few collinear magnetic orders are tried wherever a moment survives, and the relaxation keeps the starting symmetry unless such an order lowers it. All this is at 0 K, for perfectly ordered crystals, without zero-point energy, spin–orbit coupling, a Hubbard U or long-range dispersion forces."}, "structure": {"cell": {"a": 5.714, "b": 7.542, "c": 5.27}, "sites": [["Pd", "4c", 0.0039, 0.25, 0.0922], ["Pd", "8d", 0.1816, 0.0491, 0.6804], ["Si", "4c", 0.3996, 0.25, 0.9716]], "relaxed_in": "PBEsol", "starting_structure": "a calculated one from the Materials Project", "before_relaxation": {"space_group": "Pnma", "cell": {"a": 5.823, "b": 7.556, "c": 5.292}, "sites": [["Pd", "4c", 0.0054, 0.25, 0.0965], ["Pd", "8d", 0.1783, 0.0521, 0.6769], ["Si", "4c", 0.394, 0.25, 0.9701]]}}, "values": {"volume_Å3_per_atom": 14.19, "density_g_per_cm3": 10.16, "formation_energy_eV_per_atom": -0.651, "band_gap_eV": 0.0, "magnetic_order": "none"}, "notes_on_the_results": {"notes": ["Relaxed Pd₃Si: space group Pnma, 16 atoms in the primitive cell, 14.19 Å³ per atom, 10.16 g/cm³", "Neighbours: Pd1 has 2 Si at 2.35 and 2.37 Å (120° apart) and 8 Pd at 2.77 to 2.92 Å. Pd2 has 3 Si (1 at 2.35, 1 at 2.49 and 1 at 2.55 Å) and 10 Pd at 2.77 to 3.03 Å. Si has 8 Pd at 2.35 to 2.55 Å. The shortest Si–Si distance is 3.69 Å.", "DFT ends in this structure both from the starting structure and from a learned potential's guess.", "Formation energy: −0.651 eV per atom, from fcc Pd (space group Fm-3m) and Si (space group Fd-3m).", "Magnetism: no moments. No lower state came from starting with parallel spins.", "Band gap (PBEsol): none, as the valence and conduction bands overlap, by at least 0.68 eV. The density of states at the Fermi level, averaged over about 0.1 eV, is 0.20 per eV per atom."]}, "run_times": {"this_calculation": ["PBEsol single point, 6 runs (16 atoms): from 13 s (144 k-points, light settings) to 35 s (420 k-points) on 4 vCPUs (AMD EPYC), summing to 2.1 min.", "PBEsol relaxation, 2 runs (16 atoms, 180 k-points): 8 s (2 steps) and 18 s (8 steps) on 16 vCPUs (AMD EPYC).", "PBEsol relaxation (16 atoms, 72 k-points, 5 steps): 25 s on 4 vCPUs (AMD EPYC).", "PBEsol single point with band energies, 2 runs (16 atoms, 200 k-points): 17 s (bands at 180 k-points) and 23 s (bands at 558 k-points) on 16 vCPUs.", "PBEsol single point with band energies, 2 runs (16 atoms, 200 k-points): 12 s (bands at 10 k-points) and 15 s (bands at 17 k-points) on 4 vCPUs (AMD EPYC).", "Together these used 30 vCPU-minutes."]}}